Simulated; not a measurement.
{"material": "β-Al₀.₅Ga₁.₅O₃/β-Al₀.₂₅In₀.₂₅Ga₁.₅O₃ on β-Al₀.₂₅In₀.₂₅Ga₁.₅O₃(010)", "family": "junctions of β-Ga₂O₃'s alloys", "design": {"substrate": "beta-Al0.25In0.25Ga1.5O3", "face": "010", "first": "beta-Al0.5Ga1.5O3", "second": "beta-Al0.25In0.25Ga1.5O3"}, "junction": "β-Al₀.₅Ga₁.₅O₃/β-Al₀.₂₅In₀.₂₅Ga₁.₅O₃ on β-Al₀.₂₅In₀.₂₅Ga₁.₅O₃(010)", "structure": "β-gallia", "substrate": "β-Al₀.₂₅In₀.₂₅Ga₁.₅O₃", "face": "(010)", "method": {"program": "dft", "version": "0.2.0 for most permittivities and relaxations of superlattices", "settings": "PAW at 520 eV. Each layer is relaxed in r²SCAN as a strained bulk crystal. Its band edges are those of a dielectric-dependent hybrid, which is PBE0 with its share of exact exchange set once to the inverse of the layer's electronic permittivity in r²SCAN. r²SCAN adds the shifts from a finer k-mesh and from spin–orbit coupling. The potentials at the atoms of an r²SCAN superlattice line up the two layers, whose middles are held while the interfaces relax, and the barriers are the mean of its two interfaces'."}, "check_against_measurements": {"summary": "The barrier for electrons was compared with 10 measured junctions of β-(Al,Ga)₂O₃ on β-Ga₂O₃ (Bhuiyan et al., 2020, 2021 and 2023; Wakabayashi et al., 2018), each a valence offset from photoemission plus measured gaps, with up to 52% Al, which was rounded to eighths. Its mean error was 0.07 eV in a value and 0.12 eV in a change between two junctions, but nine of the ten come from one laboratory and are uncertain by 0.15 to 0.2 eV, and four are on (100), which isn't offered here since its calculated value depends by up to 0.2 eV on where the alloy's cell is cut. The barrier for holes, on which the type of alignment rests, failed its check, and the face's effect, alloys with In or more Al, other substrates and the gaps are unchecked.", "properties": {"barrier for electrons": {"bar": "met", "least_change_taken_as_resolved": "0.2 eV"}}, "failed": {"barrier for holes": "an error in a change of 0.133 eV, against a bar of 0.06 and 0.125 for predicting no change"}}, "warnings": "An alloy is one small ordered cell, the interfaces are undoped, and the atoms don't vibrate. Whether a layer could be grown, or would relax its strain, separate or take another structure, is untested.", "definitions": "The barrier for electrons is the second layer's conduction edge less the first's, and that for holes is the first's valence edge less the second's. Of the four methods, the last is the result, and the only one that the check against measurements speaks of. The substrate only sets the lattice in the plane. Strain is positive under tension, against a lattice that in an alloy is interpolated linearly between calculated ones.", "barriers_from_the_first_layer_into_the_second_eV": {"r²SCAN": {"electrons": -0.412, "holes": 0.149}, "HSE06": {"electrons": -0.412, "holes": 0.141}, "dielectric-dependent hybrid": {"electrons": -0.449, "holes": 0.078}, "that hybrid with spin–orbit coupling": {"electrons": -0.449, "holes": 0.078}}, "calculated_alignment": "between straddling and staggered, as one barrier is under 0.1 eV", "layers": [{"material": "β-Al₀.₅Ga₁.₅O₃", "is_an_ordered_model_of_an_alloy": true, "strains_along_the_cell_vectors_in_the_plane_percent": [1.34, 1.96], "principal_strains_in_the_plane_percent": [1.19, 2.33], "strain_along_the_growth_percent": -1.3, "mean_bonds_A": {"Al–O": 1.952, "Ga–O": 2.003, "Ga–O in tetrahedra": 1.854}, "electronic_permittivity_r2scan": 3.59, "share_of_exact_exchange": 0.279, "orbitals_of_the_edges_r2scan": {"valence": {"O 2p": 0.983, "Ga 4p": 0.006, "Ga 3d": 0.005}, "conduction": {"O 2s": 0.299, "O 2p": 0.047, "Al 3s": 0.075, "Ga 4s": 0.559, "Ga 4p": 0.019}}, "gap_eV": {"r²SCAN": 3.169, "HSE06": 4.293, "dielectric-dependent hybrid": 5.314, "that hybrid with spin–orbit coupling": 5.315}, "structure_before_relaxing_A": {"symbols": ["O", "O", "O", "O", "O", "O", "O", "O", "O", "O", "O", "O", "Al", "Al", "Ga", "Ga", "Ga", "Ga", "Ga", "Ga"], "cell": [[5.838, 0.0, 0.0], [-2.859369, 12.045265, 0.0], [0.0, 0.0, 2.975708]], "positions": [[0.170384, 1.987469, 0.0], [2.792123, 2.083831, 0.0], [0.082119, 5.974451, 0.0], [2.896512, 6.070814, 0.0], [0.186507, 9.961434, 0.0], [2.808247, 10.057796, 0.0], [4.326197, 0.048181, 1.487854], [1.616192, 3.938802, 1.487854], [4.237931, 4.035164, 1.487854], [-1.259301, 8.010101, 1.487854], [1.362438, 8.106463, 1.487854], [-1.347566, 11.997084, 1.487854], [3.032682, 4.09539, 0.0], [-0.054052, 7.949875, 0.0], [1.375633, 1.927242, 1.487854], [1.602998, 10.118023, 1.487854], [4.383867, 1.084074, 0.0], [-1.405236, 10.961191, 0.0], [0.024449, 4.938559, 1.487854], [2.954182, 7.106706, 1.487854]]}, "structure_after_relaxing_A": {"symbols": ["O", "O", "O", "O", "O", "O", "O", "O", "O", "O", "O", "O", "Al", "Al", "Ga", "Ga", "Ga", "Ga", "Ga", "Ga"], "cell": [[5.838, 0.0, 0.0], [-2.859369, 12.045265, 0.0], [0.0, 0.0, 2.967796]], "positions": [[0.173426, 1.991726, 0.0], [2.830229, 2.167219, 0.0], [0.079086, 6.0259, 0.0], [2.899545, 6.019365, -0.0], [0.148402, 9.878046, -0.0], [2.805205, 10.053539, -0.0], [4.317627, 0.030548, 1.483898], [1.643109, 3.97324, 1.483898], [4.195389, 4.10637, 1.483898], [-1.216758, 7.938895, 1.483898], [1.335522, 8.072025, 1.483898], [-1.338997, 12.014717, 1.483898], [3.016282, 4.144123, 0.0], [-0.037651, 7.901142, -0.0], [1.414937, 1.941729, 1.483898], [1.563693, 10.103535, 1.483898], [4.389538, 1.110153, 0.0], [-1.410907, 10.935112, -0.0], [0.01232, 4.942868, 1.483898], [2.96631, 7.102397, 1.483898]]}}, {"material": "β-Al₀.₂₅In₀.₂₅Ga₁.₅O₃", "is_an_ordered_model_of_an_alloy": true, "strains_along_the_cell_vectors_in_the_plane_percent": [0.0, 0.0], "principal_strains_in_the_plane_percent": [0.0, 0.0], "strain_along_the_growth_percent": -0.11, "mean_bonds_A": {"In–O": 2.138, "Ga–O": 2.009, "Al–O": 1.953, "Ga–O in tetrahedra": 1.846}, "electronic_permittivity_r2scan": 3.7, "share_of_exact_exchange": 0.27, "orbitals_of_the_edges_r2scan": {"valence": {"O 2p": 0.985, "Ga 3d": 0.011}, "conduction": {"O 2s": 0.303, "O 2p": 0.037, "In 5s": 0.122, "Ga 4s": 0.486, "Ga 4p": 0.013, "Al 3s": 0.038}}, "gap_eV": {"r²SCAN": 2.907, "HSE06": 4.023, "dielectric-dependent hybrid": 4.943, "that hybrid with spin–orbit coupling": 4.944}, "structure_before_relaxing_A": {"symbols": ["O", "O", "O", "O", "O", "O", "O", "O", "O", "O", "O", "O", "In", "Ga", "Ga", "Al", "Ga", "Ga", "Ga", "Ga"], "cell": [[5.838, 0.0, 0.0], [-2.859369, 12.045265, 0.0], [0.0, 0.0, 3.07]], "positions": [[0.170384, 1.987469, 0.0], [2.792123, 2.083831, 0.0], [0.082119, 5.974451, 0.0], [2.896512, 6.070814, 0.0], [0.186507, 9.961434, 0.0], [2.808247, 10.057796, 0.0], [4.326197, 0.048181, 1.535], [1.616192, 3.938802, 1.535], [4.237931, 4.035164, 1.535], [-1.259301, 8.010101, 1.535], [1.362438, 8.106463, 1.535], [-1.347566, 11.997084, 1.535], [3.032682, 4.09539, 0.0], [-0.054052, 7.949875, 0.0], [1.375633, 1.927242, 1.535], [1.602998, 10.118023, 1.535], [4.383867, 1.084074, 0.0], [-1.405236, 10.961191, 0.0], [0.024449, 4.938559, 1.535], [2.954182, 7.106706, 1.535]]}, "structure_after_relaxing_A": {"symbols": ["O", "O", "O", "O", "O", "O", "O", "O", "O", "O", "O", "O", "In", "Ga", "Ga", "Al", "Ga", "Ga", "Ga", "Ga"], "cell": [[5.838, 0.0, 0.0], [-2.859369, 12.045265, 0.0], [0.0, 0.0, 3.066602]], "positions": [[0.116045, 1.82715, 0.0], [2.734775, 1.92973, 0.0], [0.149248, 6.06958, 0.0], [2.947449, 6.262261, 0.0], [0.217657, 9.993503, 0.0], [2.738168, 10.078665, 0.0], [4.30809, -0.066874, 1.533301], [1.507021, 3.863717, 1.533301], [4.409213, 4.040103, 1.533301], [-1.200898, 8.090508, 1.533301], [1.393173, 8.232829, 1.533301], [-1.392263, 11.906532, 1.533301], [3.017743, 4.115413, 0.0], [0.001959, 8.01616, 0.0], [1.304704, 1.792245, 1.533301], [1.579164, 10.138457, 1.533301], [4.330613, 0.953373, 0.0], [-1.44043, 10.889695, 0.0], [0.070753, 5.041457, 1.533301], [2.994123, 7.278145, 1.533301]]}}], "superlattice": {"thicknesses_A": {"β-Al₀.₂₅In₀.₂₅Ga₁.₅O₃": 10.7, "β-Al₀.₅Ga₁.₅O₃": 10.4}, "atoms_held": [2, 5, 9, 12, 16, 19, 22, 25, 29, 32, 36, 39, 44, 47, 50, 53, 58, 61, 64, 67, 71, 74, 78, 81, 85, 88, 93, 96, 100, 103, 107, 110, 113, 116, 121, 124, 127, 130, 135, 138], "structure_before_relaxing_A": {"symbols": ["O", "O", "O", "O", "O", "O", "O", "O", "O", "O", "O", "O", "O", "O", "O", "O", "O", "O", "O", "O", "O", "O", "O", "O", "O", "O", "O", "O", "O", "O", "O", "O", "O", "O", "O", "O", "O", "O", "O", "O", "O", "O", "In", "In", "In", "In", "Ga", "Ga", "Ga", "Ga", "Ga", "Ga", "Al", "Al", "Al", "Al", "Ga", "Ga", "Ga", "Ga", "Ga", "Ga", "Ga", "Ga", "Ga", "Ga", "Ga", "Ga", "Ga", "Ga", "O", "O", "O", "O", "O", "O", "O", "O", "O", "O", "O", "O", "O", "O", "O", "O", "O", "O", "O", "O", "O", "O", "O", "O", "O", "O", "O", "O", "O", "O", "O", "O", "O", "O", "O", "O", "O", "O", "O", "O", "O", "O", "Al", "Al", "Al", "Al", "Al", "Al", "Al", "Ga", "Ga", "Ga", "Ga", "Ga", "Ga", "Ga", "Ga", "Ga", "Ga", "Ga", "Ga", "Ga", "Ga", "Ga", "Ga", "Ga", "Ga", "Ga", "Ga", "Ga"], "cell": [[5.838, 0.0, 0.0], [-2.859369, 12.045265, 0.0], [0.0, 0.0, 21.120393]], "positions": [[0.116045, 1.82715, 0.0], [0.116045, 1.82715, 3.066602], [0.116045, 1.82715, 6.133204], [0.116045, 1.82715, 9.199806], [2.734775, 1.92973, 3.066602], [2.734775, 1.92973, 6.133204], [2.734775, 1.92973, 9.199806], [0.149248, 6.06958, 0.0], [0.149248, 6.06958, 3.066602], [0.149248, 6.06958, 6.133204], [0.149248, 6.06958, 9.199806], [2.947449, 6.262261, 3.066602], [2.947449, 6.262261, 6.133204], [2.947449, 6.262261, 9.199806], [0.217657, 9.993503, 0.0], [0.217657, 9.993503, 3.066602], [0.217657, 9.993503, 6.133204], [0.217657, 9.993503, 9.199806], [2.738168, 10.078665, 3.066602], [2.738168, 10.078665, 6.133204], [2.738168, 10.078665, 9.199806], [1.448721, 11.978391, 1.533301], [1.448721, 11.978391, 4.599903], [1.448721, 11.978391, 7.666505], [1.507021, 3.863717, 1.533301], [1.507021, 3.863717, 4.599903], [1.507021, 3.863717, 7.666505], [1.507021, 3.863717, 10.733107], [4.409213, 4.040103, 1.533301], [4.409213, 4.040103, 4.599903], [4.409213, 4.040103, 7.666505], [-1.200898, 8.090508, 1.533301], [-1.200898, 8.090508, 4.599903], [-1.200898, 8.090508, 7.666505], [-1.200898, 8.090508, 10.733107], [1.393173, 8.232829, 1.533301], [1.393173, 8.232829, 4.599903], [1.393173, 8.232829, 7.666505], [-1.392263, 11.906532, 1.533301], [-1.392263, 11.906532, 4.599903], [-1.392263, 11.906532, 7.666505], [-1.392263, 11.906532, 10.733107], [3.017743, 4.115413, 0.0], [3.017743, 4.115413, 3.066602], [3.017743, 4.115413, 6.133204], [3.017743, 4.115413, 9.199806], [0.001959, 8.01616, 3.066602], [0.001959, 8.01616, 6.133204], [0.001959, 8.01616, 9.199806], [1.304704, 1.792245, 1.533301], [1.304704, 1.792245, 4.599903], [1.304704, 1.792245, 7.666505], [1.579164, 10.138457, 1.533301], [1.579164, 10.138457, 4.599903], [1.579164, 10.138457, 7.666505], [1.579164, 10.138457, 10.733107], [4.330613, 0.953373, 0.0], [4.330613, 0.953373, 3.066602], [4.330613, 0.953373, 6.133204], [4.330613, 0.953373, 9.199806], [-1.44043, 10.889695, 3.066602], [-1.44043, 10.889695, 6.133204], [-1.44043, 10.889695, 9.199806], [0.070753, 5.041457, 1.533301], [0.070753, 5.041457, 4.599903], [0.070753, 5.041457, 7.666505], [2.994123, 7.278145, 1.533301], [2.994123, 7.278145, 4.599903], [2.994123, 7.278145, 7.666505], [2.994123, 7.278145, 10.733107], [0.173426, 1.991726, 12.217005], [0.173426, 1.991726, 15.184801], [0.173426, 1.991726, 18.152597], [2.830229, 2.167219, 12.217005], [2.830229, 2.167219, 15.184801], [2.830229, 2.167219, 18.152597], [2.830229, 2.167219, 0.0], [0.079086, 6.0259, 12.217005], [0.079086, 6.0259, 15.184801], [0.079086, 6.0259, 18.152597], [2.899545, 6.019365, 12.217005], [2.899545, 6.019365, 15.184801], [2.899545, 6.019365, 18.152597], [2.899545, 6.019365, 0.0], [0.148402, 9.878046, 12.217005], [0.148402, 9.878046, 15.184801], [0.148402, 9.878046, 18.152597], [2.805205, 10.053539, 12.217005], [2.805205, 10.053539, 15.184801], [2.805205, 10.053539, 18.152597], [2.805205, 10.053539, 0.0], [4.317627, 0.030548, 10.733107], [4.317627, 0.030548, 13.700903], [4.317627, 0.030548, 16.668699], [4.317627, 0.030548, 19.636495], [1.643109, 3.97324, 13.700903], [1.643109, 3.97324, 16.668699], [1.643109, 3.97324, 19.636495], [4.195389, 4.10637, 10.733107], [4.195389, 4.10637, 13.700903], [4.195389, 4.10637, 16.668699], [4.195389, 4.10637, 19.636495], [-1.216758, 7.938895, 13.700903], [-1.216758, 7.938895, 16.668699], [-1.216758, 7.938895, 19.636495], [1.335522, 8.072025, 10.733107], [1.335522, 8.072025, 13.700903], [1.335522, 8.072025, 16.668699], [1.335522, 8.072025, 19.636495], [-1.338997, 12.014717, 13.700903], [-1.338997, 12.014717, 16.668699], [-1.338997, 12.014717, 19.636495], [3.016282, 4.144123, 12.217005], [3.016282, 4.144123, 15.184801], [3.016282, 4.144123, 18.152597], [-0.037651, 7.901142, 12.217005], [-0.037651, 7.901142, 15.184801], [-0.037651, 7.901142, 18.152597], [-0.037651, 7.901142, 0.0], [1.414937, 1.941729, 10.733107], [1.414937, 1.941729, 13.700903], [1.414937, 1.941729, 16.668699], [1.414937, 1.941729, 19.636495], [1.563693, 10.103535, 13.700903], [1.563693, 10.103535, 16.668699], [1.563693, 10.103535, 19.636495], [4.389538, 1.110153, 12.217005], [4.389538, 1.110153, 15.184801], [4.389538, 1.110153, 18.152597], [-1.410907, 10.935112, 12.217005], [-1.410907, 10.935112, 15.184801], [-1.410907, 10.935112, 18.152597], [-1.410907, 10.935112, 0.0], [0.01232, 4.942868, 10.733107], [0.01232, 4.942868, 13.700903], [0.01232, 4.942868, 16.668699], [0.01232, 4.942868, 19.636495], [2.96631, 7.102397, 13.700903], [2.96631, 7.102397, 16.668699], [2.96631, 7.102397, 19.636495]]}, "structure_after_relaxing_A": {"symbols": ["O", "O", "O", "O", "O", "O", "O", "O", "O", "O", "O", "O", "O", "O", "O", "O", "O", "O", "O", "O", "O", "O", "O", "O", "O", "O", "O", "O", "O", "O", "O", "O", "O", "O", "O", "O", "O", "O", "O", "O", "O", "O", "In", "In", "In", "In", "Ga", "Ga", "Ga", "Ga", "Ga", "Ga", "Al", "Al", "Al", "Al", "Ga", "Ga", "Ga", "Ga", "Ga", "Ga", "Ga", "Ga", "Ga", "Ga", "Ga", "Ga", "Ga", "Ga", "O", "O", "O", "O", "O", "O", "O", "O", "O", "O", "O", "O", "O", "O", "O", "O", "O", "O", "O", "O", "O", "O", "O", "O", "O", "O", "O", "O", "O", "O", "O", "O", "O", "O", "O", "O", "O", "O", "O", "O", "O", "O", "Al", "Al", "Al", "Al", "Al", "Al", "Al", "Ga", "Ga", "Ga", "Ga", "Ga", "Ga", "Ga", "Ga", "Ga", "Ga", "Ga", "Ga", "Ga", "Ga", "Ga", "Ga", "Ga", "Ga", "Ga", "Ga", "Ga"], "cell": [[5.838, 0.0, 0.0], [-2.859369, 12.045265, 0.0], [0.0, 0.0, 21.120393]], "positions": [[0.124775, 1.896229, 0.03522], [0.108922, 1.840938, 3.080649], [0.116045, 1.82715, 6.133204], [0.117497, 1.882599, 9.193494], [2.734625, 1.942122, 3.082076], [2.734775, 1.92973, 6.133204], [2.749759, 1.955067, 9.192802], [0.113694, 6.06918, 0.00652], [0.152029, 6.0637, 3.071162], [0.149248, 6.06958, 6.133204], [0.113193, 6.011161, 9.219128], [2.956384, 6.269375, 3.072661], [2.947449, 6.262261, 6.133204], [2.928224, 6.251581, 9.171196], [0.178413, 9.915163, 0.067749], [0.212793, 9.984987, 3.068079], [0.217657, 9.993503, 6.133204], [0.204599, 9.96994, 9.207354], [2.739074, 10.059853, 3.080621], [2.738168, 10.078665, 6.133204], [2.734913, 10.076166, 9.177757], [1.44335, 11.974126, 1.556904], [1.448721, 11.978391, 4.599903], [1.446223, 11.976287, 7.665091], [1.521766, 3.877204, 1.528853], [1.507021, 3.863717, 4.599903], [1.521182, 3.865776, 7.684959], [1.580359, 3.918925, 10.856805], [4.42036, 4.027494, 1.519518], [4.409213, 4.040103, 4.599903], [4.399136, 4.032518, 7.689899], [-1.168625, 8.045633, 1.490425], [-1.200898, 8.090508, 4.599903], [-1.198793, 8.080348, 7.675544], [-1.21054, 8.004501, 10.776464], [1.368696, 8.202527, 1.510752], [1.393173, 8.232829, 4.599903], [1.383596, 8.225242, 7.668632], [-1.388025, 11.934065, 1.565806], [-1.392263, 11.906532, 4.599903], [-1.392869, 11.919793, 7.659777], [-1.370208, 11.958323, 10.688532], [3.04454, 4.130736, -0.034882], [3.02597, 4.130524, 3.05766], [3.017743, 4.115413, 6.133204], [3.038398, 4.13255, 9.260895], [-0.004638, 8.000426, 3.055726], [0.001959, 8.01616, 6.133204], [-0.021525, 7.968509, 9.226371], [1.314184, 1.827013, 1.564377], [1.304704, 1.792245, 4.599903], [1.312723, 1.815225, 7.658256], [1.556728, 10.116856, 1.57411], [1.579164, 10.138457, 4.599903], [1.573718, 10.127817, 7.657533], [1.556348, 10.114474, 10.681518], [4.354697, 0.991171, 0.058721], [4.326903, 0.964353, 3.079858], [4.330613, 0.953373, 6.133204], [4.347574, 0.967041, 9.183468], [-1.446193, 10.88792, 3.075924], [-1.44043, 10.889695, 6.133204], [-1.443438, 10.896601, 9.183829], [0.07772, 5.04411, 1.533439], [0.070753, 5.041457, 4.599903], [0.071141, 5.025724, 7.662518], [2.998906, 7.295194, 1.545953], [2.994123, 7.278145, 4.599903], [2.989211, 7.281617, 7.659446], [2.973087, 7.192283, 10.743088], [0.163813, 1.911714, 12.204831], [0.173426, 1.991726, 15.184801], [0.174249, 1.929468, 18.151303], [2.820817, 2.128735, 12.2168], [2.830229, 2.167219, 15.184801], [2.818756, 2.142097, 18.156149], [2.748884, 1.95995, 0.042647], [0.10803, 6.082811, 12.230981], [0.079086, 6.0259, 15.184801], [0.105697, 6.077353, 18.123425], [2.898809, 6.03756, 12.189745], [2.899545, 6.019365, 15.184801], [2.905199, 6.045072, 18.180061], [2.927499, 6.234744, 0.060678], [0.16852, 9.903946, 12.176169], [0.148402, 9.878046, 15.184801], [0.15408, 9.88715, 18.143417], [2.764498, 10.069086, 12.138341], [2.805205, 10.053539, 15.184801], [2.804493, 10.035828, 18.166124], [2.764677, 10.061297, 0.109571], [4.302606, -0.052443, 10.713644], [4.31175, 0.023267, 13.703788], [4.317627, 0.030548, 16.668699], [4.306404, -0.000752, 19.639869], [1.641837, 3.971219, 13.70798], [1.643109, 3.97324, 16.668699], [1.581863, 3.932544, 19.504205], [4.295726, 4.079257, 10.931805], [4.198904, 4.119378, 13.733011], [4.195389, 4.10637, 16.668699], [4.311182, 4.083364, 19.433455], [-1.219058, 7.958107, 13.704838], [-1.216758, 7.938895, 16.668699], [-1.183756, 7.998405, 19.637236], [1.369933, 8.174718, 10.7549], [1.342873, 8.087854, 13.701581], [1.335522, 8.072025, 16.668699], [1.341727, 8.11727, 19.645658], [-1.348824, 11.984391, 13.681411], [-1.338997, 12.014717, 16.668699], [-1.369901, 11.949623, 19.666477], [3.008803, 4.124343, 12.283612], [3.016282, 4.144123, 15.184801], [3.008293, 4.137217, 18.097519], [-0.016091, 7.954707, 12.23635], [-0.037651, 7.901142, 15.184801], [-0.0259, 7.939457, 18.136624], [-0.000151, 7.973016, 0.003074], [1.358104, 1.857943, 10.698824], [1.407091, 1.906687, 13.68681], [1.414937, 1.941729, 16.668699], [1.363944, 1.861302, 19.653516], [1.573563, 10.115759, 13.680557], [1.563693, 10.103535, 16.668699], [1.578412, 10.115136, 19.673945], [4.366487, 1.059748, 12.186593], [4.389538, 1.110153, 15.184801], [4.37314, 1.095911, 18.162097], [-1.427844, 10.904367, 12.188553], [-1.410907, 10.935112, 15.184801], [-1.414326, 10.922895, 18.149998], [-1.426616, 10.894758, 0.054848], [0.041087, 4.985703, 10.765364], [0.014871, 4.958083, 13.693297], [0.01232, 4.942868, 16.668699], [0.047949, 5.008071, 19.602122], [2.970145, 7.103443, 13.694944], [2.96631, 7.102397, 16.668699], [2.991463, 7.19534, 19.626461]]}}, "run_times": ["r²SCAN relaxation of a strained layer in the DFT code, 2 runs (20 atoms): 31 to 59 s each on 16 vCPUs (AMD EPYC, Intel Xeon).", "r²SCAN bands and permittivity of a strained layer in the DFT code, 2 runs (20 atoms): 86 to 89 s each on 16 vCPUs (AMD EPYC, Intel Xeon).", "r²SCAN, HSE06, dielectric-dependent hybrid and spin–orbit levels of a strained layer in the DFT code, 2 runs (20 atoms): 73 to 95 s each on 16 vCPUs (AMD EPYC).", "r²SCAN relaxation of the superlattice (140 atoms): 183 s on 16 vCPUs (Intel Xeon)."]}